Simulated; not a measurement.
{"material": "amorphous SiO₂/largely crystalline HfO₂ with an oxide layer of 75% Li and 25% Pb", "family": "dipole layers between amorphous silica and largely crystalline hafnia", "design": {"dopant": "Li", "codopant": "Pb", "share": 25}, "added_cations_1e14_per_cm2": {"Li": 5.44, "Pb": 1.81}, "method": "Learned potentials made this structure. NEP89 quenched the two films, and PET-MAD relaxed them, and then, with every mass set to 25 u, melted the middle of the stack at 5000 K, held it at 3200 K for 4.5 ps, cooled it to 1400 K in 9 ps and then to 100 K, and relaxed it. r²SCAN at 500 eV (PAW, Γ point, dipole correction) then relaxed it for up to 12 steps, towards 0.12 eV/Å. Atoms tagged 0 stayed where the potentials put them, and those tagged 2 moved as one body. The undoped stacks' and crystalline oxides' values were calculated beforehand in the DFT code, with the same PAW files. A threshold shift is the vacuum step of a blank, which is the same stack with a layer of HfO₂, less this stack's.", "check_against_measurements": "This method missed its check: for six elements, differences between mean shifts were 0.32 V off, where 0.25 was allowed and predicting no change gives 0.44. That supports a large change's direction, and not its size. The other quantities are unchecked. No measured shift was compared for Li. No measured shift was compared for Pb.", "limits": "There is no silicon channel, gate metal or fixed charge, and the layer was put at the interface by hand. The potentials have no explicit long-range electrostatics. PET-MAD's energies favour large dipoles more than r²SCAN's do, so it probably exaggerates differences between layers. The slab's free faces can set its gap. The melt's height is fixed by an assumed volume for each oxide, which the added thickness mostly repeats.", "note": "This is one small glass. Its step scatters from glass to glass by 0.6 to 1.2 V, depending on the layer, so only the mean of many is a prediction. A state's shares are as the DFT code divides it among the atoms, and another division would give other shares.", "zero_of_the_shifts": "The blank only adds HfO₂ to HfO₂, which should shift nothing, yet its vacuum step lies 0.26 ± 0.05 V from that of the stack with no layer, for an unknown cause. So the zero of these shifts is unsure by about that much, and those from the blank were mostly more negative than the measured ones.", "threshold_shift_of_all_cells_V": {"mean": -0.996, "standard_error": 0.079, "cells": 126, "mean_from_the_stack_with_no_layer": -0.726}, "r2SCAN": {"vacuum_step_hafnia_less_silica_eV": -0.964, "slab_gap_eV": 4.043, "highest_filled_state_shares": {"Si": 0.03, "O": 0.77, "Hf": 0.01, "Li": 0.02, "Pb": 0.17}, "lowest_empty_state_shares": {"Si": 0.0, "O": 0.38, "Hf": 0.62, "Li": 0.0, "Pb": 0.0}, "threshold_shift_V": -0.454, "largest_force_left_eV_per_angstrom": 0.07, "dopants": {"Li": {"effective_coordination_number": 2.71, "oxygen_bond_angstrom": 1.992, "share_of_its_oxygens_on_Si": 0.75, "share_of_its_oxygens_on_Hf": 0.56}, "Pb": {"effective_coordination_number": 3.69, "oxygen_bond_angstrom": 2.396, "share_of_its_oxygens_on_Si": 0.62, "share_of_its_oxygens_on_Hf": 0.5}}, "Si_O_Si_bridges": 38, "oxygens_on_one_Si": 20, "O_O_bonds": 0}, "structure_from_the_learned_potentials": {"cell_angstrom": [10.5, 10.5, 28.0], "elements": "Si O O Si Si Si Si O O Si Si O Si O O O O O O Si O O Si O O O O Si O Si O Si O O O O O O Si O O O Si O Si O Si Si O Si O Si Si O O Si O O O O O O O Si O Si O O O O O O O O O Hf Hf Hf O O O Hf O Hf O Hf O Hf Hf Hf O O O Hf O O Hf Hf O O Hf Hf O O O Hf O O Hf O O Hf O O O O O Hf Hf O O Hf O O Hf O O Hf Hf O O O O O O O O O O O Hf O O O O Li Pb O Li Li Li O Li Pb Li O O", "tags": "0001100000110101011101100110010111110111010011111000110111100100101010101212122222122221221121121121212111221112112121221122122221112112112111221111111111111", "positions_angstrom": [[0.76, 0.581, 5.881], [4.452, 4.374, 8.047], [8.65, 3.185, 6.77], [4.037, 3.594, 12.142], [9.571, 5.135, 10.413], [4.683, 7.5, 6.58], [5.706, 1.906, 5.973], [0.191, 9.733, 6.588], [2.17, 0.05, 5.228], [8.631, 1.666, 6.181], [6.624, 8.893, 9.955], [3.978, 7.394, 10.589], [9.533, 9.768, 7.73], [0.485, 2.821, 13.189], [4.379, 6.017, 5.968], [0.349, 4.416, 11.212], [1.183, 1.844, 6.806], [1.746, 1.12, 11.207], [8.859, 4.509, 15.194], [5.943, 10.41, 14.558], [5.341, 3.475, 5.709], [5.66, 9.891, 9.104], [8.584, 6.078, 15.439], [3.704, 10.429, 7.484], [3.813, 7.754, 7.936], [3.759, 9.9, 11.495], [10.058, 6.658, 10.036], [9.352, 4.511, 7.374], [2.787, 3.875, 6.07], [1.401, 0.863, 16.79], [4.206, 8.718, 5.59], [1.028, 4.253, 12.69], [10.211, 10.107, 9.152], [6.985, 6.194, 15.765], [6.973, 7.371, 9.272], [6.318, 1.254, 15.446], [7.197, 1.58, 5.431], [6.027, 8.455, 11.419], [3.266, 4.328, 9.16], [8.19, 5.072, 11.142], [8.646, 0.603, 7.423], [4.028, 4.02, 10.546], [1.56, 3.396, 7.018], [2.054, 3.38, 8.563], [3.021, 7.314, 9.287], [2.65, 4.303, 12.657], [0.571, 7.688, 10.751], [3.296, 0.933, 11.173], [1.687, 8.16, 9.652], [7.62, 7.162, 7.729], [9.89, 1.242, 5.188], [4.726, 0.668, 8.514], [4.41, 8.456, 11.749], [4.048, 1.974, 12.195], [8.622, 8.436, 7.726], [9.473, 10.122, 10.603], [7.941, 9.722, 10.285], [3.963, 1.342, 9.718], [5.173, 4.148, 13.122], [9.582, 4.357, 8.97], [0.354, 4.46, 6.739], [10.198, 8.906, 11.396], [4.675, 0.869, 5.254], [4.265, 4.461, 6.423], [9.548, 0.982, 11.431], [3.661, 10.243, 5.858], [2.554, 5.778, 9.18], [8.454, 5.859, 7.145], [1.225, 7.028, 12.072], [5.608, 1.663, 7.59], [4.362, 10.463, 14.247], [6.298, 7.531, 6.842], [4.724, 6.925, 17.04], [6.554, 1.587, 22.81], [6.28, 8.958, 15.284], [5.116, 1.586, 21.284], [6.117, 8.6, 17.286], [10.372, 5.081, 21.28], [6.229, 10.334, 20.997], [8.999, 5.08, 22.748], [3.703, 6.841, 20.805], [10.366, 1.585, 21.281], [10.391, 0.278, 17.055], [5.114, 8.587, 21.29], [3.701, 10.339, 20.802], [7.702, 10.334, 22.382], [8.961, 3.325, 20.797], [9.103, 6.726, 18.604], [7.704, 6.833, 22.382], [7.705, 3.33, 22.38], [4.917, 10.298, 17.185], [9.534, 6.576, 16.692], [3.743, 8.591, 22.762], [6.141, 5.355, 17.52], [7.823, 1.798, 18.26], [8.954, 6.835, 20.798], [3.531, 10.19, 18.648], [9.204, 10.431, 18.619], [1.302, 8.586, 22.809], [10.383, 4.952, 19.228], [2.452, 6.835, 22.387], [9.028, 3.308, 18.68], [6.238, 3.334, 20.989], [10.251, 1.694, 19.272], [0.647, 5.209, 13.955], [5.988, 1.597, 17.479], [0.988, 3.333, 20.989], [6.56, 5.082, 22.81], [1.535, 3.504, 18.709], [2.461, 8.493, 18.723], [2.236, 7.337, 15.088], [2.454, 3.333, 22.383], [7.879, 4.868, 18.401], [4.971, 8.63, 19.125], [0.981, 6.835, 20.996], [4.901, 1.407, 19.139], [0.979, 10.336, 20.996], [10.338, 3.12, 15.105], [2.45, 10.336, 22.386], [8.995, 8.585, 22.752], [9.098, 1.716, 14.719], [2.848, 9.258, 14.736], [3.745, 1.586, 22.758], [3.71, 3.332, 20.801], [3.504, 6.81, 18.707], [6.23, 6.836, 20.999], [1.308, 5.083, 22.809], [10.366, 8.586, 21.282], [5.121, 5.083, 21.285], [0.072, 3.37, 17.296], [7.66, 9.919, 17.503], [9.883, 8.572, 19.087], [8.951, 10.336, 20.795], [5.041, 5.372, 19.171], [2.479, 5.089, 18.263], [6.555, 8.584, 22.812], [2.177, 1.528, 18.143], [5.665, 3.504, 16.841], [1.302, 1.589, 22.811], [7.244, 7.254, 18.261], [0.591, 7.324, 13.912], [1.446, 1.899, 15.583], [3.748, 5.084, 22.754], [8.995, 1.58, 22.755], [2.396, 10.085, 16.543], [0.673, 0.85, 12.75], [7.917, 1.899, 12.788], [1.146, 9.362, 13.843], [5.747, 3.093, 14.837], [0.43, 2.216, 10.578], [7.557, 8.483, 13.779], [4.078, 7.944, 13.243], [6.714, 5.976, 10.778], [4.154, 5.992, 14.504], [8.522, 0.381, 15.799], [9.058, 7.157, 14.253], [7.046, 10.38, 13.362]]}, "structure_after_r2SCAN": {"cell_angstrom": [10.5, 10.5, 28.0], "elements": "Si O O Si Si Si Si O O Si Si O Si O O O O O O Si O O Si O O O O Si O Si O Si O O O O O O Si O O O Si O Si O Si Si O Si O Si Si O O Si O O O O O O O Si O Si O O O O O O O O O Hf Hf Hf O O O Hf O Hf O Hf O Hf Hf Hf O O O Hf O O Hf Hf O O Hf Hf O O O Hf O O Hf O O Hf O O O O O Hf Hf O O Hf O O Hf O O Hf Hf O O O O O O O O O O O Hf O O O O Li Pb O Li Li Li O Li Pb Li O O", "tags": "0001100000110101011101100110010111110111010011111000110111100100101010101212122222122221221121121121212111221112112121221122122221112112112111221111111111111", "positions_angstrom": [[0.76, 0.581, 5.881], [4.452, 4.374, 8.047], [8.65, 3.185, 6.77], [4.059, 3.722, 12.133], [9.679, 5.185, 10.37], [4.683, 7.5, 6.58], [5.706, 1.906, 5.973], [0.191, 9.733, 6.588], [2.17, 0.05, 5.228], [8.631, 1.666, 6.181], [6.606, 8.882, 9.965], [3.918, 7.45, 10.597], [9.533, 9.768, 7.73], [0.257, 2.988, 12.99], [4.379, 6.017, 5.968], [0.555, 4.564, 11.059], [1.183, 1.844, 6.806], [1.842, 1.26, 11.335], [8.514, 4.823, 14.974], [5.654, 10.795, 14.321], [5.341, 3.475, 5.709], [5.651, 9.885, 9.111], [8.3, 6.408, 15.206], [3.704, 10.429, 7.484], [3.813, 7.754, 7.936], [3.828, 9.984, 11.435], [10.075, 6.717, 9.927], [9.352, 4.511, 7.374], [2.787, 3.875, 6.07], [1.104, 1.211, 16.581], [4.206, 8.718, 5.59], [1.011, 4.358, 12.614], [10.194, 10.099, 9.157], [6.706, 6.563, 15.536], [6.978, 7.372, 9.282], [6.032, 1.631, 15.208], [7.197, 1.58, 5.431], [6.009, 8.428, 11.445], [3.234, 4.372, 9.135], [8.38, 5.096, 11.24], [8.646, 0.603, 7.423], [3.931, 4.132, 10.551], [1.56, 3.396, 7.018], [2.054, 3.38, 8.563], [3.003, 7.347, 9.269], [2.633, 4.281, 12.764], [0.575, 7.74, 10.672], [3.386, 1.04, 11.203], [1.679, 8.231, 9.58], [7.62, 7.162, 7.729], [9.89, 1.242, 5.188], [4.726, 0.668, 8.514], [4.371, 8.513, 11.745], [4.216, 2.107, 12.145], [8.622, 8.436, 7.726], [9.448, 10.136, 10.601], [7.916, 9.718, 10.318], [3.982, 1.396, 9.7], [5.209, 4.426, 12.989], [9.582, 4.357, 8.97], [0.354, 4.46, 6.739], [10.165, 8.901, 11.382], [4.675, 0.869, 5.254], [4.265, 4.461, 6.423], [9.546, 1.004, 11.401], [3.661, 10.243, 5.858], [2.522, 5.822, 9.106], [8.454, 5.859, 7.145], [1.244, 7.11, 12.001], [5.608, 1.663, 7.59], [4.052, 10.7, 14.107], [6.298, 7.531, 6.842], [4.445, 7.338, 16.801], [6.255, 1.993, 22.582], [6.105, 9.38, 15.073], [4.817, 1.992, 21.056], [5.839, 9.007, 17.049], [10.072, 5.487, 21.052], [5.929, 10.741, 20.77], [8.7, 5.486, 22.52], [3.403, 7.247, 20.577], [10.067, 1.991, 21.053], [10.088, 0.637, 16.839], [4.814, 8.993, 21.062], [3.401, 10.745, 20.574], [7.402, 10.74, 22.154], [8.661, 3.732, 20.569], [8.834, 7.132, 18.376], [7.405, 7.24, 22.155], [7.406, 3.737, 22.152], [4.608, 10.67, 16.941], [9.249, 6.915, 16.46], [3.444, 8.997, 22.534], [5.896, 5.772, 17.334], [7.53, 2.204, 18.072], [8.655, 7.242, 20.57], [3.245, 10.583, 18.425], [8.901, 10.849, 18.411], [1.003, 8.992, 22.581], [10.11, 5.339, 18.996], [2.152, 7.242, 22.159], [8.73, 3.715, 18.44], [5.938, 3.74, 20.761], [9.964, 2.115, 19.042], [0.498, 5.341, 13.823], [5.722, 1.968, 17.239], [0.688, 3.739, 20.761], [6.261, 5.488, 22.582], [1.228, 3.898, 18.478], [2.17, 8.879, 18.522], [1.97, 7.512, 14.991], [2.154, 3.74, 22.156], [7.601, 5.304, 18.266], [4.682, 9.027, 18.9], [0.681, 7.242, 20.768], [4.617, 1.795, 18.895], [0.679, 10.743, 20.768], [10.025, 3.444, 14.875], [2.15, 10.743, 22.158], [8.696, 8.992, 22.525], [8.744, 2.066, 14.486], [2.646, 9.431, 14.684], [3.445, 1.992, 22.531], [3.41, 3.738, 20.573], [3.221, 7.213, 18.481], [5.93, 7.243, 20.771], [1.008, 5.489, 22.582], [10.066, 8.992, 21.054], [4.821, 5.489, 21.058], [-0.227, 3.756, 17.044], [7.342, 10.362, 17.312], [9.583, 8.984, 18.864], [8.652, 10.742, 20.568], [4.754, 5.786, 18.947], [2.2, 5.474, 18.057], [6.256, 8.991, 22.584], [1.871, 1.908, 17.917], [5.533, 3.907, 16.654], [1.003, 1.995, 22.583], [6.986, 7.671, 18.014], [0.394, 7.523, 13.744], [1.129, 2.218, 15.356], [3.449, 5.491, 22.526], [8.695, 1.986, 22.527], [2.088, 10.422, 16.372], [0.653, 0.978, 12.801], [7.763, 2.126, 12.425], [0.988, 9.548, 13.728], [6.094, 3.645, 14.684], [0.454, 2.281, 10.746], [7.179, 8.809, 13.454], [3.979, 8.069, 13.245], [6.865, 6.015, 11.036], [3.851, 6.099, 14.453], [8.251, 0.677, 15.574], [8.838, 7.408, 13.991], [6.668, 10.742, 13.054]]}, "run_times": ["melt and quench of 2 cells with the learned potential PET-MAD, 64 runs (157 atoms): 3,296 to 5,521 s each on 4 vCPUs (AMD EPYC, Intel Xeon).", "r²SCAN relaxation, 126 runs (157 atoms): 100 to 691 s each on 16 vCPUs (AMD EPYC, Intel Xeon).", "HSE06 single point, 4 runs (157 atoms): 333 to 671 s each on 16 vCPUs (AMD EPYC, Intel Xeon)."]}